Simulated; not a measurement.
{"formula": "Ta3Cr2Ru", "space_group": "P4/mmm", "property": "orbital make-up of the electronic states", "method": {"name": "r²SCAN, with Löwdin's projections of the states", "program": "our DFT code", "known_error": "In our tests on 61 crystals, our DFT code and VASP agreed within 0.05 eV on a centre and 1 point on a share nine times in ten, but another choice of orbitals often changes a share by 10 to 60% of itself, and typically moves a centre by 0.1 eV, or by 0.3 for an early metal's d and 0.7 for a metal's p."}, "notes": ["Our DFT code projects the states on free atoms' orbitals, made orthogonal by Löwdin's method, and our own script averages over energy, so counts and shares are approximate.", "A shell's centre is the mean energy of the middle 80% of its filled states, over all its element's atoms, and its marks are the means around their 10% and 90% points. Its count includes its share of the bonds, so a formally empty shell has one too.", "Energies are from the Fermi level, and states are counted down to −12 eV, or −17 for Ta 5d and Cr 3d. A shell may have gaps between its marks, so its centre is a mean and needn't be a level. Weight in a distant band can pull a mark far out, and the centre too.", "Densities of states are of both spins, and are converged to about 5%, except beside narrow peaks and in dips. Those at the Fermi level are averaged over about 0.1 eV, so beside a steep edge they take in its tail.", "The rest of the states lies in shells that aren't named, such as most elements' outer s, or in no orbital, as between the atoms. Most metals' empty p shells aren't projected on, so their neighbours' counts and shares take in part of that weight.", "These states are calculated without spin–orbit coupling, which would split Ta 5d.", "The remaining notes are on the crystal's structure and ground state.", "r²SCAN puts the magnetic metals Cr, Fe and Co too low in energy beside many of their compounds, so one that has been made can seem unstable, most of all where that element is among its competing phases.", "r²SCAN can give a metal moments that are too large, or that the real one lacks, and can choose the wrong order."], "values": {"filled_shells": {"Ta 5d": {"electrons_per_atom": 3.9, "centre_eV": -2.59, "lower_mark_eV": -4.7, "upper_mark_eV": -0.8}, "Cr 3d": {"electrons_per_atom": 5.2, "centre_eV": -1.62, "lower_mark_eV": -3.6, "upper_mark_eV": -0.5}, "Ru 4d": {"electrons_per_atom": 7.3, "centre_eV": -3.31, "lower_mark_eV": -5.0, "upper_mark_eV": -1.4}}, "states_at_the_fermi_level_per_eV_per_atom": 0.44, "mean_states_per_eV_per_atom_in_ranges_from_the_fermi_level": {"−1.5 to 0 eV": 1.12, "−0.3 to 0 eV": 0.54, "0 to 0.3 eV": 0.39, "0 to 1.5 eV": 0.65}, "shares_at_the_fermi_level_percent": {"Cr 3d": 47, "Ta 5d": 28, "Ru 4d": 9, "the rest": 16}, "states_at_the_fermi_level_per_eV_per_atom_of_its_element": {"Ta 5d": 0.24, "Cr 3d": 0.61, "Ru 4d": 0.24}}, "structure": {"cell": {"a": 3.104, "c": 9.363}, "sites": [["Ta", "1a", 0, 0, 0], ["Ta", "2g", 0, 0, 0.3257], ["Cr", "2h", 0.5, 0.5, 0.1666], ["Ru", "1d", 0.5, 0.5, 0.5]], "relaxed_in": "r²SCAN", "starting_structure": "a calculated one from the Alexandria database"}, "ground_state": {"method": "r²SCAN", "program": "our DFT code", "energy_above_hull_meV_per_atom": 39, "magnetic_order": "ferromagnetic"}, "notes_on_the_results": {"notes": ["Within 1.5 eV of the Fermi level the density of states, per eV and atom and averaged over about 0.1 eV, is highest (1.57) at −1.25 eV. Within 1.5 eV of the Fermi level it is lowest (0.34) at +0.60 eV."]}, "run_times": {"this_property": ["Our DFT code, r²SCAN single point with density of states (6 atoms, 484 k-points, 3,087-point k-mesh for the density of states, spin-polarised): 29 s on 16 vCPUs (AMD EPYC)."]}}